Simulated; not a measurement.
{"formula": "Ba4MnRuO8", "space_group": "Cmmm", "property": "altermagnetism and spin splitting", "method": {"name": "r²SCAN+U (U = 1.7 eV on Mn)", "program": "dft", "known_error": "Its classing of a given order agreed with a second analysis for all 137 antiferromagnets in our tests, so it is as sure as the calculated order and structure."}, "notes": ["These values belong to the calculated collinear order, which may well not be the real one, and another order would have others.", "In the calculated order, spins are opposed in all of the Mn–Ru pairs at 4.07 Å and in none of the Mn–Mn pairs at 5.75 Å. The real crystal's pattern can be another.", "The remaining notes are on the crystal's structure and ground state.", "r²SCAN+U can choose the wrong magnetic order, or give one to a crystal that really has none."], "caution": "The crystal's structure or ground state is in some doubt; see the notes after the results.", "values": {"is_altermagnet": false, "largest_spin_moment_within_a_sphere_μB": 3.35}, "structure": {"cell": {"a": 5.75, "b": 13.087, "c": 5.748}, "sites": [["Ba", "4i", 0, 0.3557, 0], ["Ba", "4j", 0, 0.1425, 0.5], ["Mn", "2a", 0, 0, 0], ["Ru", "2c", 0.5, 0, 0.5], ["O", "4i", 0, 0.1476, 0], ["O", "4j", 0, 0.3477, 0.5], ["O", "8o", 0.2593, 0, 0.2587]], "relaxed_in": "r²SCAN+U (U = 1.7 eV on Mn)", "starting_structure": "a guess, made by putting other elements into another crystal's structure, and relaxing or resizing it with learned potentials"}, "ground_state": {"method": "r²SCAN+U", "program": "dft", "energy_above_hull_meV_per_atom": 0, "magnetic_order": "antiferromagnetic", "kind_of_order_is_decided_in_this_method": false}, "notes_on_the_results": {"notes": ["It isn't an altermagnet, since a translation takes one spin's atoms to the other's, which makes the two spins' bands the same at every k-point. None of the orders that were searched is one.", "The remaining notes are on the crystal's structure and ground state.", "The magnetic order is undecided, since the lowest states are too close to rank with confidence.", "The crystal has moments on Ru, which has no U, and in our tests on such compounds the gap in r²SCAN+U was typically a third of HSE06's.", "The ground state leaves out spin–orbit coupling, which is strong on Ru, and can change or remove the moments, and with them the order and any gap."]}}